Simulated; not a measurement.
{"formula": "TaRuRh2", "space_group": "P4/mmm", "property": "optical response and colour of a metal", "method": {"name": "r²SCAN", "program": "dft", "known_error": "In our tests on 21 metals, its reflectance near 633 nm missed the measured one by 4 percentage points in the median, but by 19 to 28 in copper, TiN and AuAl₂, and in an earlier test by 38 in VN."}, "notes": ["The spectrum is that of independent particles, without local fields or spin–orbit coupling. The free electrons' damping isn't calculated, but taken as 0.1 eV. The transitions between bands are smeared by 0.1 eV, and their lifetimes, which would smooth peaks and dips, are left out.", "A reflectance is a flat surface's at normal incidence, and the colour is that of its mirror reflection in daylight. They and ε are means over polarisations. The film is free-standing and has that mean ε, and the sunlight is AM1.5G. The sphere is far smaller than the wavelength, and a value for a range is a mean over photon energy. The dip is the lowest clear local minimum from 390 to 750 nm, and its place is only rough.", "The lowest plasmon is taken as the first energy at which ε₁ rises through zero with an ε₂ under 2, or under 5 if that zero is sharp. The strongest peak of energy loss can lie far higher. Over 8 eV ε₁ often grazes zero, so the plasmon can be many eV wide, and another zero could have counted. Its energy hasn't been tested against measurement."], "values": {"unscreened_plasma_energy_of_free_electrons_eV": 6.23, "least_unscreened_plasma_energy_over_polarisations_eV": 5.96, "polarisation_of_plasmon_and_onset": "along c", "lowest_plasmon_eV": 10.14, "interband_onset_eV": null, "reflectance_percent": {"450 nm": 62, "550 nm": 60, "633 nm": 57, "650 nm": 55}, "permittivity_at_633_nm": {"ε1": 15, "ε2": 33}, "dip_in_reflectance": {"wavelength_nm": 700, "reflectance_percent": 52}, "interband_ε2": {"0.5 eV": 51, "0.75 eV": 32, "1 eV": 29, "1.25 eV": 41, "1.5 eV": 32, "2 eV": 34, "3 eV": 31, "5 eV": 12}, "colour_CIELAB": {"L*": 82, "a*": -1, "b*": -2, "C*": 2}, "sunlight_absorbed_by_an_opaque_piece_percent": 37, "daylight_through_a_10_nm_film_percent": 11, "width_of_hyperbolic_range_eV": 0.0, "absorption_of_a_small_sphere_in_water_um2_per_um3": {"400 to 700 nm": 7.1, "700 to 1350 nm": 4.2}, "mean_interband_ε2_from_800_to_2500_nm": 35}, "structure": {"cell": {"a": 3.848, "c": 3.9}, "sites": [["Ta", "1a", 0, 0, 0], ["Ru", "1c", 0.5, 0.5, 0], ["Rh", "2e", 0, 0.5, 0.5]], "relaxed_in": "r²SCAN", "starting_structure": "a calculated one from the Alexandria database"}, "ground_state": {"method": "r²SCAN", "program": "dft", "energy_above_hull_meV_per_atom": 19, "magnetic_order": "none"}, "notes_on_the_results": {"notes": ["The free electrons' plasma energy is 6.23 eV (6.0 across c and 6.7 along c). The plasmon is given for light polarised along c, where the crystal conducts best. That polarisation's ε₁ first rises through zero at 1.66 eV, but with an ε₂ of 18 that is too damped to count as a plasmon. The lowest zero that is sharp, or has little loss, is the plasmon at 10.14 eV.", "Up to 8 eV, the mean ε₂ of the transitions between bands has local peaks of 42 at 1.3 eV and 37 at 2.2 eV. For light polarised along c, the ε₂ of the transitions between bands is already over 1 at 0.3 eV, the lowest energy that is looked at, so no onset is given. A clear window, in which it stays under 1 just above the plasmon, is looked for only where the plasmon lies under 5 eV.", "At 633 nm, depending on the polarisation, it reflects 59% across c and 53% along c, a contrast of 6 points.", "Between 0.5 and 5 eV, a small sphere of it in water absorbs with its most prominent peak at 1.69 eV, where its cross-section for each volume is 6.9 μm² per μm³ and ε is 1.4 + 17i for the polarisation that absorbs most. By 5 eV that cross-section has risen further, to 36. The sphere's plasmon needs ε₁ near −3.5 and a small ε₂.", "From 2.60 eV to 3.33 eV, ε₁ is negative for one polarisation and positive for another, and that is the widest of several such stretches. But to count as hyperbolic it has to be larger in size than ε₂ in both, and no such range is 0.05 eV wide. Within that stretch it comes nearest at 3.10 eV, where ε is −6.5 + 32i across c and 6.1 + 30i along c."]}, "run_times": {"this_property": ["r²SCAN single point with independent-particle optics (4 atoms, 1,008 k-points, 252-point k-mesh for the optics, 72 bands, k·p interpolation between the k-points): 30 s on 4 vCPUs (AMD EPYC)."]}}